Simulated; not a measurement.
{"formula": "Mg8Pt2Sn", "space_group": "C2/m", "property": "Bader charges", "method": {"name": "r²SCAN, with Bader's analysis of the density", "program": "our DFT code", "known_error": "In our tests on over 100 crystals, our DFT code's and VASP's mean charges of an element differed by 0.01 e in the median, and by about 0.3 e at most, in perchlorates, where our DFT code's match a calculation with all the electrons."}, "notes": ["Sites are numbered by element in the order of the structure's list, and are given only where an element's atoms differ by 0.05 e or more.", "A Bader charge is not an oxidation state: in a salt it's usually smaller, and in an alloy it also counts how the atoms share the space.", "Our own script averages the atoms' charges, and gives any maximum of the density on a bond between two like atoms of a non-metal or metalloid to those atoms.", "Electrons between the atoms, as in an electride, count as an atom's unless the density has a maximum there.", "The values leave out spin–orbit coupling."], "values": {"mean_charges_e": {"Mg": 1.47, "Pt": -4.38, "Sn": -2.99}, "charges_of_unlike_sites_e": {"Mg1": 1.43, "Mg2": 1.51, "Mg3": 1.49, "Mg4": 1.45}, "mean_basin_volumes_Å3": {"Mg": 7.5, "Pt": 53.0, "Sn": 53.7}}, "structure": {"cell": {"a": 15.835, "b": 4.451, "c": 6.821, "beta": 113.65}, "sites": [["Mg", "4i", 0.1065, 0, 0.4662], ["Mg", "4i", 0.1785, 0, 0.9397], ["Mg", "4i", 0.3062, 0, 0.7074], ["Mg", "4i", 0.4728, 0, 0.2554], ["Pt", "4i", 0.3204, 0, 0.3246], ["Sn", "2a", 0, 0, 0]], "relaxed_in": "r²SCAN", "starting_structure": "a calculated one from the Alexandria database"}, "ground_state": {"method": "r²SCAN", "program": "our DFT code", "energy_above_hull_meV_per_atom": 40, "magnetic_order": "none"}, "run_times": {"this_property": ["Our DFT code, r²SCAN single point with Bader charges (11 atoms, 432 k-points): 12 s on 16 vCPUs (AMD EPYC)."]}}